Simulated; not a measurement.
{"formula": "YMgNi4Sn2", "space_group": "R-3m", "property": "optical response and colour of a metal", "method": {"name": "r²SCAN", "program": "dft", "known_error": "In our tests on 21 metals, its reflectance near 633 nm missed the measured one by 4 percentage points in the median, but by 19 to 28 in copper, TiN and AuAl₂, and in an earlier test by 38 in VN."}, "notes": ["The spectrum is that of independent particles, without local fields or spin–orbit coupling. The free electrons' damping isn't calculated, but taken as 0.1 eV. The transitions between bands are smeared by 0.1 eV, and their lifetimes, which would smooth peaks and dips, are left out.", "A reflectance is a flat surface's at normal incidence, and the colour is that of its mirror reflection in daylight. They and ε are means over polarisations. The film is free-standing and has that mean ε, and the sunlight is AM1.5G. The sphere is far smaller than the wavelength, and a value for a range is a mean over photon energy. The dip is the lowest clear local minimum from 390 to 750 nm, and its place is only rough.", "The lowest plasmon is taken as the first energy at which ε₁ rises through zero with an ε₂ under 2, or under 5 if that zero is sharp. The strongest peak of energy loss can lie far higher. Over 8 eV ε₁ often grazes zero, so the plasmon can be many eV wide, and another zero could have counted. Its energy hasn't been tested against measurement."], "structure": {"cell": {"a": 4.309, "c": 23.898}, "sites": [["Y", "3a", 0, 0, 0], ["Mg", "3b", 0, 0, 0.5], ["Ni", "6c", 0, 0, 0.1277], ["Ni", "6c", 0, 0, 0.3975], ["Sn", "6c", 0, 0, 0.2435]], "relaxed_in": "r²SCAN", "starting_structure": "a calculated one from the Alexandria database"}, "values": {"unscreened_plasma_energy_of_free_electrons_eV": 5.15, "least_unscreened_plasma_energy_over_polarisations_eV": 4.48, "polarisation_of_plasmon_and_onset": "across c", "lowest_plasmon_eV": 14.47, "interband_onset_eV": null, "reflectance_percent": {"450 nm": 38, "550 nm": 50, "633 nm": 55, "650 nm": 56}, "permittivity_at_633_nm": {"ε1": -4.7, "ε2": 12}, "dip_in_reflectance": {"wavelength_nm": 410, "reflectance_percent": 37}, "interband_ε2": {"0.5 eV": 52, "0.75 eV": 24, "1 eV": 21, "1.25 eV": 17, "1.5 eV": 15, "2 eV": 12, "3 eV": 8.5, "5 eV": 8.3}, "plasmonic_quality_−ε1/ε2_at_633_nm": 0.39, "colour_CIELAB": {"L*": 76, "a*": -1, "b*": 13, "C*": 13}, "sunlight_absorbed_by_an_opaque_piece_percent": 39, "daylight_through_a_10_nm_film_percent": 38, "width_of_hyperbolic_range_eV": 0.0, "absorption_of_a_small_sphere_in_water_um2_per_um3": {"400 to 700 nm": 24, "700 to 1350 nm": 6.8}, "mean_interband_ε2_from_800_to_2500_nm": 23}, "ground_state": {"method": "r²SCAN", "program": "dft", "energy_above_hull_meV_per_atom": 80, "magnetic_order": "none"}, "notes_on_the_results": {"notes": ["The free electrons' plasma energy is 5.15 eV (5.4 across c and 4.5 along c). The plasmon is given for light polarised across c, where the crystal conducts best. That polarisation's ε₁ first rises through zero at 2.59 eV, but with an ε₂ of 7.2 that is too damped to count as a plasmon. The lowest zero that is sharp, or has little loss, is the plasmon at 14.47 eV.", "Up to 8 eV, the mean ε₂ of the transitions between bands has a local peak of 9.7 at 3.4 eV. For light polarised across c, the ε₂ of the transitions between bands is already over 1 at 0.3 eV, the lowest energy that is looked at, so no onset is given. A clear window, in which it stays under 1 just above the plasmon, is looked for only where the plasmon lies under 5 eV.", "At 633 nm, depending on the polarisation, it reflects 56% across c and 53% along c, a contrast of 4 points by the unrounded values.", "The absorption of a small sphere of it in water has no strong, clear peak between 0.5 and 5 eV, but rises to 50 μm² per μm³ by 5 eV. The sphere's plasmon needs ε₁ near −3.5 and a small ε₂.", "From 2.60 eV to 3.02 eV, ε₁ is negative for one polarisation and positive for another, and that is the widest of several such stretches. But to count as hyperbolic it has to be larger in size than ε₂ in both, and no such range is 0.05 eV wide. Within that stretch it comes nearest at 2.78 eV, where ε is 1.8 + 8.3i across c and −1.8 + 8.2i along c."]}, "run_times": {"this_property": ["r²SCAN single point with independent-particle optics (8 atoms, 500 k-points, 126 bands, k·p interpolation between the k-points): 75 s on 4 vCPUs (AMD EPYC)."]}}